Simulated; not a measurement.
{"formula": "Cs2RbTiF6", "space_group": "P-1", "property": "magnetic ordering temperature, exchange couplings and magnons", "method": {"name": "r²SCAN+U (U = 1.4 eV on Ti) fit to collinear orders' energies, with a classical Monte Carlo", "program": "The DFT code and UppASD 6.0.2", "known_error": "On oxides and fluorides with a U it was mostly too low, and came within a quarter of the measured ordering temperature for 7 of 9 in our first test but only 1 of 11 in a second, where it gave 0.1 to 2 times the measured one, and it was far too high for a ferromagnetic iodide."}, "notes": ["These values belong to the calculated collinear order, which may well not be the real one, and another order would have others.", "The couplings are from the energies of collinear orders, with the relaxed crystal held. 20 runs were made, in cells of up to 40 atoms. The k-meshes have 12 to 24 points.", "The model leaves out anisotropy, which can hold a collinear order against a small gain.", "The Curie–Weiss temperature is much rougher than an ordering temperature, and can have the wrong sign where couplings compete.", "A coupling's neighbours are the number of such pairs that an atom of its first site has, on average.", "With the same couplings, quantum spins S would have mean-field and Curie–Weiss temperatures (S + 1)/S times as large as these classical ones.", "With a U the couplings and magnons may still be too strong. Classical spins order too low, which can hide that in the temperature.", "The remaining notes are on the crystal's structure and ground state.", "In our tests on five chlorides and bromides, the gap in r²SCAN with a U was up to 1.5 eV too narrow. We have tested no fluoride, whose gap may be several eV too narrow.", "r²SCAN+U can choose the wrong magnetic order, or give one to a crystal that really has none.", "A U can give moments to a compound with one d electron that really has none, as it does the metal SrVO₃, and VO₂, whose ions really pair.", "With a U, an order of the d orbitals can distort a crystal far more than it really does."], "caution": "Some of these results are doubtful; see the notes after them.", "values": {"curie_temperature_K": null, "mean_field_temperature_K": null, "curie_weiss_temperature_K": -0.27, "model_keeps_the_order": false, "magnon_bandwidth_meV": null, "mean_spins_with_what_they_induce_μB": {"Ti": 1.0}, "chief_couplings": [{"pair": "Ti–Ti", "distance_Å": 6.51, "neighbours": 2, "J_meV": 0.0}, {"pair": "Ti–Ti", "distance_Å": 6.57, "neighbours": 4, "J_meV": 0.0}, {"pair": "Ti–Ti", "distance_Å": 6.59, "neighbours": 2, "J_meV": -0.02}, {"pair": "Ti–Ti", "distance_Å": 6.63, "neighbours": 2, "J_meV": -0.02}, {"pair": "Ti–Ti", "distance_Å": 9.19, "neighbours": 2, "J_meV": 0.0}]}, "structure": {"cell": {"a": 6.514, "b": 6.561, "c": 6.57, "alpha": 91.19, "beta": 119.48, "gamma": 119.02}, "sites": [["Cs", "2i", 0.499, 0.7471, 0.2503], ["Rb", "1a", 0, 0, 0], ["Ti", "1g", 0, 0.5, 0.5], ["F", "2i", 0.0083, 0.2976, 0.7261], ["F", "2i", 0.0503, 0.7414, 0.7269], ["F", "2i", 0.428, 0.6923, 0.6877]], "relaxed_in": "r²SCAN+U (U = 1.4 eV on Ti)", "starting_structure": "a calculated one from the Open Quantum Materials Database"}, "ground_state": {"method": "r²SCAN+U", "program": "dft", "energy_above_hull_meV_per_atom": 0, "magnetic_order": "ferromagnetic", "kind_of_order_is_decided_in_this_method": false}, "notes_on_the_results": {"notes": ["They are fitted to E = −Σ J e·e over pairs of unit vectors, so a positive J favours parallel spins. There are 7 couplings, out to 9.2 Å, which take in those of longer bonds. Of the couplings, 1 is too small to tell from none, and taken as none. The fit misses the energies by 0.00 meV per spin, where those energies span 0.08 meV per spin. One of the orders lies 0.07 meV per spin below the calculated order.", "All of one atom's couplings add up to: Ti −0.07 meV.", "Cooled in UppASD, the model ends in a spiral with a period of about 8.9 Å, 0.07 meV per spin below this order. In that state the Ti–Ti pairs at 6.59 Å that are parallel in this order have a mean cosine of −1.00, and the Ti–Ti pairs at 6.63 Å that are parallel in this order have a mean cosine of −1.00.", "In a classical Monte Carlo (UppASD) the cooled state orders at 0.17 K, against 0.30 K in mean field. Since that state isn't the collinear order that was calculated, neither of its temperatures is given as a value.", "The remaining notes are on the crystal's structure and ground state.", "The crystal's relaxation began in space group I4/m with 10 atoms in the primitive cell, and didn't keep that symmetry.", "The magnetic order is undecided, since the lowest states are too close to rank with confidence."]}, "run_times": {"this_property": ["r²SCAN+U single point, 20 runs (spin-polarised): from 6 s (20 atoms, 24 k-points) to 46 s (40 atoms, 12 k-points) on 16 vCPUs, summing to 5.9 min.", "UppASD, classical Heisenberg Monte Carlo temperature scan with the model's ground state (1 spin and 6 couplings per cell, supercells of some thousands of spins): 34 s on 16 vCPUs (AMD EPYC).", "Together these used 1.7 vCPU-hours."]}}